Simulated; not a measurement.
{"formula": "NiRh4CuGa2", "space_group": "P4/mmm", "property": "plasma frequency and Fermi velocity", "method": {"name": "r²SCAN", "program": "The DFT code and BoltzTraP2 26.3.1", "known_error": "In our tests on 28 metals, its plasma frequencies missed the measured ones by 13% in the median and were mostly too high, most of all in the magnets Fe and FeSn, at 1.7 and 2.6 times the measured."}, "notes": ["BoltzTraP2 interpolated the bands from 189 irreducible k-points. The sums over the Fermi surface are at 300 K, without spin–orbit coupling. The plasma frequency is Drude's, unscreened. All electrons are taken to have one mean free path λ, which isn't calculated. Correlations that make electrons heavier are left out.", "These are the figures of the magnetic order that is given, and can change much with that order.", "The remaining notes are on the crystal's structure and ground state.", "r²SCAN can give a metal moments that are too large, or that the real one lacks, and can choose the wrong order."], "structure": {"cell": {"a": 4.189, "c": 5.939}, "sites": [["Ni", "1a", 0, 0, 0], ["Rh", "4i", 0, 0.5, 0.2474], ["Cu", "1d", 0.5, 0.5, 0.5], ["Ga", "1b", 0, 0, 0.5], ["Ga", "1c", 0.5, 0.5, 0]], "relaxed_in": "r²SCAN", "starting_structure": "a calculated one from the Open Quantum Materials Database"}, "values": {"plasma_frequency_eV": 4.68, "rms_fermi_velocity_1e5_m_per_s": 4.9, "resistivity_times_mean_free_path_1e-16_ohm_m2": 12.9, "lowest_plasma_frequency_eV": 4.47, "highest_plasma_frequency_eV": 4.78, "resistivity_times_mean_free_path_along_best_axis_1e-16_ohm_m2": 12.2, "resistivity_times_mean_free_path_along_worst_axis_1e-16_ohm_m2": 14.6, "spin_polarisation_of_current_percent": 43}, "ground_state": {"method": "r²SCAN", "program": "dft", "energy_above_hull_meV_per_atom": 9, "magnetic_order": "ferromagnetic"}, "notes_on_the_results": {"notes": ["The plasma frequency is 4.78 eV in the ab plane and 4.47 along c, with a root mean square of 4.68.", "The resistivity times λ is 12.2 × 10⁻¹⁶ Ω m² in the ab plane and 14.6 along c, with a harmonic mean of 12.9.", "The mean plasma frequency is 3.96 eV for the majority spin and 2.49 eV for the minority spin, which add in squares. In these sums the two spins have 0.21 and 0.25 states per eV and atom, with root-mean-square velocities of 6.14 and 3.53 × 10⁵ m/s. With one relaxation time, the current's spin polarisation is 43%, in favour of the majority spin."]}, "run_times": {"this_property": ["r²SCAN single point with band energies, 3 runs (8 atoms, 1,152 k-points, spin-polarised): from 17 s (bands at 84 k-points) to 28 s (bands at 320 k-points) on 16 vCPUs (AMD EPYC), summing to 65 s.", "BoltzTraP2, band interpolation and Boltzmann transport, 2 runs (8 atoms, 16 bands): 22 s (189 irreducible k-points) and 26 s (84 irreducible k-points) on 4 vCPUs (Intel Xeon).", "Together these used 21 vCPU-minutes."]}}